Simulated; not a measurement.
{"formula": "TbO2", "space_group": "Fm-3m", "property": "relaxed structure and ground state", "method": {"name": "LDA+U (U = 5 eV on Tb)", "program": "dft", "in_general": "The crystal is relaxed with density functional theory in a plane-wave PAW code, using LDA+U, with spin. That is LDA, the local density approximation, with Dudarev's U of 5 eV on Sm, 5 eV on Tb and 5 eV on Tm. DFT starts from a learned potential's guess (PET-MAD or PET-OMat) where that lies near the starting structure, and from the starting structure too where the guess goes far. A few collinear magnetic orders are tried wherever a moment survives, and the relaxation keeps the starting symmetry unless such an order, or an order of the orbitals, lowers it. All this is at 0 K, for perfectly ordered crystals, without zero-point energy, spin–orbit coupling or long-range dispersion forces.", "caveats": ["The U of 5 eV was chosen here among published values, partly by the measured gaps of the lanthanides' sesquioxides, of which this crystal isn't one.", "Its ground states have the 4f electrons of Tb in the valence, without multiplets, so a moment is a spin moment alone."]}, "caution": "Some of these results are doubtful; see the notes after them.", "structure": {"cell": {"a": 5.201}, "sites": [["Tb", "4a", 0, 0, 0], ["O", "8c", 0.25, 0.25, 0.25]], "relaxed_in": "LDA+U (U = 5 eV on Tb)", "starting_structure": "a calculated one from the Materials Project", "before_relaxation": {"space_group": "Fm-3m", "cell": {"a": 5.472}, "sites": [["Tb", "4a", 0, 0, 0], ["O", "8c", 0.25, 0.25, 0.25]]}}, "values": {"volume_Å3_per_atom": 11.72, "density_g_per_cm3": 9.01, "formation_energy_eV_per_atom": -3.126, "band_gap_eV": 0.28, "least_direct_gap_eV": 0.39, "magnetic_order": "antiferromagnetic", "net_spin_moment_μB_per_formula_unit": 0.0, "largest_atomic_spin_moment_μB": 6.38}, "notes_on_the_results": {"notes": ["Relaxed TbO₂: space group Fm-3m, 3 atoms in the primitive cell, 11.72 Å³ per atom, 9.01 g/cm³", "Neighbours: Tb has 8 O at 2.25 Å [TbO₈ cube]. O has 4 Tb at 2.25 Å. The shortest Tb–Tb distance is 3.68 Å.", "Formation energy: −3.126 eV per atom, from hcp Tb (space group P6_3/mmc, ferromagnetic in LDA+U) and O₂ molecules.", "Tb's 4f electrons are in the valence, without spin–orbit coupling or multiplets, so its moment is a spin moment alone.", "Magnetism: antiferromagnetic, with no net moment. Spins are opposed in half of the Tb–Tb pairs at 3.68 Å and in all at 5.20 Å. The spins form alternating (111) layers, 3.0 Å apart. The moments within atomic spheres, whose radii are about 0.4 of each atom's shortest bond and so grow with it, are Tb ±6.38, O ±0.10 μB.", "This is the lowest state found from five collinear starts. On the structure relaxed from parallel spins, rougher runs with fewer k-points give the states these energies in meV per Tb, by the share of Tb–Tb pairs that are opposed: this order (half at 3.67 Å and all at 5.20 Å), −44; 2/3 at 3.67 Å and 1/3 at 5.20 Å, −43; 2/3 at 3.67 Å and none at 5.20 Å, −37; 1/4 at 3.67 Å and half at 5.20 Å, −24; parallel, 0. With each relaxed and with the full k-points, this state lies 45 meV per Tb below parallel spins.", "This order strains the crystal by up to 0.3%, which is averaged out in the structure above.", "Occupations of the f shells' natural orbitals, out of 1 for each spin, with U = 5 eV on Tb: Tb, majority 0.99 × 7 and minority 0.40, 0.06 × 3, 0.03, 0.02 × 2.", "These electrons may settle in several states, and this is the lowest that a search found in this cell.", "Band gap (LDA+U): 0.28 eV, indirect. The least direct gap is 0.39 eV. That is in the zone of the magnetic cell, which is twice as large as the crystal's primitive cell and folds its bands."]}, "run_times": {"this_calculation": ["The learned potential PET-OMat, first guess at the structure, which DFT may not use (3 atoms): 10 s on 4 vCPUs (Intel Xeon).", "LDA+U single point, 11 runs (spin-polarised): from 3 s (3 atoms, 6×6×6 k-mesh) to 17 s (12 atoms, 128 k-points, light settings) on 4 vCPUs, summing to 84 s.", "LDA+U search for the lowest filling of the orbitals, 2 runs (spin-polarised, light settings): 3 s (3 atoms, 4×4×4 k-mesh) and 3 s (6 atoms, 32 k-points) on 4 vCPUs (Intel Xeon).", "LDA+U relaxation, 3 runs (spin-polarised): from 19 s (3 atoms, 1,024 k-points, 6 steps) to 80 s (3 atoms, 18×18×18 k-mesh, 8 steps) on 4 vCPUs (Intel Xeon), summing to 2.8 min.", "LDA+U single point with band energies, 3 runs (6 atoms, 500 k-points, spin-polarised): from 15 s (bands at 12 k-points) to 21 s (bands at 182 k-points) on 4 vCPUs (Intel Xeon), summing to 53 s.", "Together these used 21 vCPU-minutes."]}}